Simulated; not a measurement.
{"formula": "C", "space_group": "Fd-3m", "property": "point defect", "of": {"defect": "P on C's site"}, "method": {"name": "HSE06 supercell at one k-point, with the atoms relaxed from where r²SCAN left them after a search in PBEsol, and corrected for its size, with r²SCAN's changes of energy in a larger supercell of 280 atoms", "program": "VASP 6.6.1, with our DFT code for the band gap and the permittivities, and pydefect 0.10.1 for the correction", "known_error": "Twenty donors' levels were 0.13 eV from measured ones on average, but the eight deeper than 0.1 eV were 0.3 off and the worst 1.2; those tests had no larger supercell and no relaxation in the hybrid."}, "notes": ["Only the nearest neighbours are listed, so longer bonds may be left out.", "The remaining notes are on the crystal's structure and ground state.", "A real form can lie above another if it is made at high pressure or temperature. DFT can also misrank two forms, as r²SCAN puts rutile above anatase, and hcp Co above bcc.", "The gap in r²SCAN is typically 20 to 30% too narrow, by our tests."], "caution": "Some of these results are doubtful; see the notes after them.", "values": {"host_band_gap_eV": 5.3, "stable_charges": [1, 0], "transition_levels": [{"charges": "+1/0", "above_valence_band_eV": 4.69, "below_conduction_band_eV": 0.62}], "capture_of_a_carrier": {"charge_before": 0, "captures": "hole", "zero_phonon_line_eV": 4.69, "relaxation_energy_eV": 0.1, "mean_phonon_energy_meV": 107, "huang_rhys_factor": 0.9, "classical_barrier_to_nonradiative_capture_eV": 54.06, "emission_peak_if_radiative_eV": 4.59, "emission_width_at_300_K_eV": 0.24}}, "measured": ["Measured on C (diamond, Fd-3m): defect level below the conduction band 0.57 eV (for P, donor, approximate).", "Measured on C (diamond, Fd-3m): defect level below the conduction band 0.62 eV (for P, donor, ion-implanted at very low dose, conduction activation energy, electrical conduction activation).", "Measured on C (diamond, Fd-3m): defect level below the conduction band 0.56 eV (for P, donor, optical excitation energy, spectrally resolved photoconductivity).", "Measured on C (diamond, Fd-3m): defect level below the conduction band 0.6 eV (for P, donor)."], "structure": {"origin_choice": 2, "cell": {"a": 3.56}, "sites": [["C", "8a", 0.125, 0.125, 0.125]], "relaxed_in": "r²SCAN", "starting_structure": "a measured one from the Crystallography Open Database"}, "ground_state": {"method": "r²SCAN", "program": "our DFT code", "energy_above_hull_meV_per_atom": 113, "magnetic_order": "none"}, "notes_on_the_results": {"notes": ["Charges from +1 to −3 were calculated, in a supercell of 128 atoms whose images lie 10.1 Å apart. There, at one mean-value k-point, away from Γ, VASP relaxed 14 defect structures with PBEsol, and then, with r²SCAN, the best at each charge that the defect held. A relaxation stops, often at its first step in the second functional, once it is predicted to gain under 4 meV more in the first or 8 meV in the second, and that gain is counted. One that runs out of steps may have up to 50 meV left. The size correction (after Kumagai and Oba) uses a static permittivity of 5.8.", "VASP then relaxed the perfect cell and three of the defect's structures in HSE06, on the same lattice. The perfect cell's atoms hardly moved. The valence-band top is the perfect cell's highest level, moved by r²SCAN's step from its k-point to the true top, and the gap of 5.3 eV is HSE06's by our DFT code.", "With r²SCAN, VASP also relaxed the states that are stable or nearly so in a larger supercell, of 280 atoms whose images lie 12.8 Å apart, and corrected them likewise. That changed their energies by −0.06 eV at +1 and −0.25 eV at 0. HSE06 wasn't run in that cell, and its energies at those charges are given the same changes. A still larger cell might move a level by up to as much again, either way.", "As the Fermi level rises through the gap, the defect's charge goes from +1 to 0. (+1/0) lies 4.69 eV above the valence-band top and 0.62 eV below the conduction-band bottom. No negative state was found to be stable in the gap.", "Counting from the valence-band top, the study from r²SCAN's energies, in the same gap, has (+1/0) at 4.54 eV. Not all of that study's levels are settled.", "At a charge of +1, it has 4 C at 1.69 Å, where C had 4 C at 1.54 Å. At a charge of 0, with one unpaired electron, it has 4 C at 1.70 Å, where C had 4 C at 1.54 Å.", "The defect's own relaxation in HSE06 gained 0.02 eV at +1, 0.02 eV at 0 and 0.03 eV at −1.", "At a charge of 0 the defect can capture a hole from the valence-band top, which frees 4.69 eV. The atoms then move, by 0.3 amu^½ Å in mass-weighted distance, and give 0.10 eV to phonons, so the emission peaks at 4.59 eV. By the forces that set off that motion, the phonons' mean energy is 107 meV, and so the Huang–Rhys factor is 0.9. That makes the band 0.24 eV wide at half its height in the cold, and 0.24 eV at 300 K. The two states' parabolas cross 54.1 eV up, which is the classical barrier to capture without light. Any error in HSE06's gap passes into these energies. Stiff modes rule the phonons' mean energy, so the Huang–Rhys factor is a lower bound. In our one test, HSE06 put the emission of C in GaN 0.6 eV too low.", "HSE06 often makes so wide a gap too narrow, by a few tenths of an eV or, in the widest, by over 2 eV, so levels may lie further from one edge or both than is given, and one just inside the true gap may be missed.", "The remaining notes are on the crystal's structure and ground state.", "Another structure of this formula, a measured one (COD 1200018) in space group R-3m, whose strongest bonds, judged by their lengths, form layers, lies 113 meV per atom below the crystal."]}, "run_times": {"this_property": ["Our DFT code, r²SCAN single point (2 atoms, 9×9×9 k-mesh): 3 s on 4 vCPUs (AMD EPYC).", "Our DFT code, HSE06 single point with band energies (2 atoms, 432 k-points, bands at 2 k-points): 3 s on 16 vCPUs (Intel Xeon).", "Our DFT code, r²SCAN single point with band energies (2 atoms, 12×12×12 k-mesh, bands at 4 k-points): 2 s on 4 vCPUs (AMD EPYC).", "Our DFT code, r²SCAN DFPT Γ-point phonons, permittivity and Born charges with their ground state (2 atoms, 9×9×9 k-mesh, 9×9×9 k-mesh for the density and further k-points of its own for the field's response): 4 s on 4 vCPUs (AMD EPYC).", "pydefect, finite-size charge corrections, 21 runs: 2 to 3 s each on 4 vCPUs (AMD EPYC), summing to 51 s.", "Its runs, timed or not, include those on the perfect crystal, and the semilocal search for the defect's structures."]}}